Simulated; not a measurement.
{"formula": "CrRhPt2", "space_group": "P4/mmm", "property": "magnetocrystalline anisotropy and orbital moments", "method": {"name": "r²SCAN with spin–orbit coupling, in the projected form, by second variation, summed by tetrahedra", "program": "dft", "known_error": "On 20 ferromagnetic metals in our tests, given their measured structures and orders, it had the measured easy direction for 16 and the anisotropy constant within a factor of two for 10, but another order can reverse its sign. r²SCAN has no unique form for spins that can tilt. On 60 random magnets with small cells, in the DFT code but with smearing, older PAW data and coarser k-meshes, the spin–orbit part in its multicollinear form, which we trust less, differed from the projected form's by a median of 21%, and had the other sign for 6. In the projected form, second variation came within 10% of self-consistent runs for 56 of the 58 of those that had both."}, "notes": ["These values belong to the calculated collinear order, which may well not be the real one, and another order would have others.", "With so heavy an element, second variation can be a third off a self-consistent result.", "The anisotropy is for 0 K, and includes the dipolar energy. We haven't tested the orbital moments against measurements.", "The remaining notes are on the crystal's structure and ground state.", "r²SCAN puts the magnetic metals Cr, Fe and Co too low in energy beside many of their compounds, so one that has been made can seem unstable, most of all where that element is among its competing phases.", "r²SCAN can give a metal moments that are too large, or that the real one lacks, and can choose the wrong order."], "caution": "The crystal's structure or ground state is in some doubt; see the notes after the results.", "structure": {"cell": {"a": 3.851, "c": 3.866}, "sites": [["Cr", "1a", 0, 0, 0], ["Rh", "1c", 0.5, 0.5, 0], ["Pt", "2e", 0, 0.5, 0.5]], "relaxed_in": "r²SCAN", "starting_structure": "a calculated one from the Open Quantum Materials Database"}, "values": {"anisotropy_constant_MJ_per_m3": -2.64, "anisotropy_energy_meV_per_magnetic_atom": -0.94, "easy_plane_at_right_angles_to": "c", "direction_is_clear_of_the_k_point_error": true, "field_that_turns_it_out_of_the_plane_T": 14, "spin_magnetisation_T": 0.48, "orbital_moments_μB": {"spins along c": {"Cr": 0.062, "Rh": 0.036, "Pt": 0.069}, "spins along [110]": {"Cr": 0.085, "Rh": 0.018, "Pt": 0.078}}}, "ground_state": {"method": "r²SCAN", "program": "dft", "energy_above_hull_meV_per_atom": 22, "magnetic_order": "ferromagnetic", "kind_of_order_is_decided_in_this_method": false}, "notes_on_the_results": {"notes": ["Spin–orbit coupling is added to the collinear state by second variation. In r²SCAN the spin moments within atomic spheres are Cr 2.90, Rh −0.35, Pt −0.13 μB. The magnetic atoms are taken to be those of Cr.", "The spins lie in the plane at right angles to c. Along c they cost 0.94 meV per magnetic atom more, so K = −2.64 MJ/m³, to within about 0.26 from the k-points and how they are summed.", "In meV per magnetic atom, the energy along [110] less that along c is made of −0.86 from spin–orbit coupling in second variation with smearing, −0.09 from removing the smearing and +0.01 from the dipolar fields between the atoms (without a sample's shape). Half the change in each element's spin–orbit energy is Cr +0.13, Rh +0.34, Pt −1.40. That splits what two elements cause together equally between them, and would add up to the first part if second order were exact.", "Orbital moments are means over a site's atoms, projected on orthogonalised (Löwdin) atomic orbitals, in second variation, and positive where parallel to the atom's spin.", "As a magnet it has no easy axis, and so no magnetic hardness.", "The dipolar part is summed over the spin density of the run without spin–orbit coupling. It leaves out each atom's field on itself, taking an atom to be all the points that lie nearest to it.", "In its projected form, r²SCAN sees the spin density only along the direction that is being tested, so a tilt of the spins away from that direction has no exchange field.", "The finest k-mesh has 18,522 points. The directions' energies are summed on it by tetrahedra, which have no smearing but converge more slowly with the k-mesh. The density, the spin and orbital moments and the elements' shares have a Gaussian smearing of 0.1 eV. The PAW data and the cutoff, of 627 eV, are the defaults of the DFT code.", "The remaining notes are on the crystal's structure and ground state.", "The magnetic order is undecided, since the states that were compared may fill their orbitals differently."]}, "run_times": {"this_property": ["r²SCAN single point (4 atoms, 686 k-points, spin-polarised): 22 s on 4 vCPUs (Intel Xeon).", "NumPy and SciPy, dipolar sum over the spin density: 2 s on 4 vCPUs (Intel Xeon).", "r²SCAN single point with force-theorem magnetic anisotropy, continued from the converged state, 2 runs (4 atoms, 686 k-points, spin-polarised): 2.8 min (5,488-point k-mesh for the non-self-consistent bands) and 5.1 min (18,522-point k-mesh for the non-self-consistent bands) on 4 vCPUs (Intel Xeon).", "Together these used 33 vCPU-minutes."]}}